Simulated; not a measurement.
{"step": "Ta(HCl)(NH2)Cl3* → Ta(NH2)Cl3* + HCl*", "face": "ε-TaN(10-11)", "about": "Part of a network of reactions for the thermal atomic layer deposition of TaN on itself. The slab was cut from the crystal at rev-vdW-DF2's lattice (a = 5.210, c = 2.913 Å), and is 9.2 Å thick, with its lowest 58% of atoms held and N outermost. In rev-vdW-DF2 it had the lowest surface energy of 12 endings with the film's own formula, of 4 low-index faces that aren't polar, each in its smallest cell. In rev-vdW-DF2's tests of this slab with Cl, CO and an adatom, a finer k-mesh than the energies' moved an energy of adsorption by up to 0.02 eV (0.7%), a wider cell (where the site was the same) by 0.006 eV (0.3%), and more held layers by 0.03 eV (1.1%), where the percentages are of those energies' mean size. Vibrations are taken on a rigid slab, so by the reduced mass the stretch of a bond to one of its N, other than H's, can be a quarter or more too low. The film is taken to be this form of the crystal, though it may grow in another, or be amorphous.", "method": "Plane-wave PAW DFT in our DFT code. rev-vdW-DF2 made the structures and vibrations, from starts that learned potentials proposed, and r²SCAN+rVV10, optB88-vdW and RPBE are single points on those structures. optB88-vdW is close kin to rev-vdW-DF2, so their agreement shows little, and RPBE has no dispersion, so it binds large fragments too weakly. A star marks what is adsorbed. Each fragment is alone in its cell on a clean face, where a film that grows is crowded and rough. Energies are electronic, with no zero-point energy unless they say so. The slab is Ta48N48, with its lowest 56 atoms held, in a cell of 1.12 nm² by 27.5 Å, with a dipole correction. Its k-mesh is 2×2 shifted for structures and 3×3 shifted for energies, which are extrapolated from a Gaussian smearing of 0.2 eV. Each energy had a search for lower electronic states. rev-vdW-DF2's also tested for a magnet, and the other methods have spin only where it found one. Wavenumbers are with the slab held still, so by the reduced mass the stretch of a bond to one of its atoms is too low, by up to about half where that atom is much the lighter. Reactants and products are each at their lowest found, and apart, from runs that aren't among those timed here. Atoms count as bonded within 1.22 times the sum of their covalent radii plus 0.1 Å, and hollows of different stacking aren't told apart.", "search": "The learned potential PET-MAD began 18 scans and 40 guesses with the bonds half made, and refined the lowest, which it also tried at 24 other places. Another learned potential climbed from 32 copies of the lowest tops. DFT tried 4 of the lowest paths, and a lower one may exist. Moves between sites and conformers are taken to be faster than the step. One calculator jumped between all these structures, which is the likely cause of any warning on its trajectory's energy.", "known_errors": ["Against 15 barriers of small molecules on Ru, Rh, Ir and NiAl, derived from measurements (three are those of functionals that match molecular beams, one of them RPBE), the mean absolute error was 0.41 eV (46% of the mean size) in rev-vdW-DF2, 0.50 (55%) in r²SCAN+rVV10, 0.35 (39%) in optB88-vdW and 0.16 (18%) in RPBE. On average rev-vdW-DF2 put the 7 from the gas 0.56 eV (77%) too low, the 5 splittings on the surface 0.29 eV (31%) too low and the 3 recombinations 0.28 eV (22%) too high. In rev-vdW-DF2, 29 differences between them of over 0.2 eV (0.87 on average) were 58% off, and 86% had the right sign. So rev-vdW-DF2 missed our pass mark (0.2 eV and 25%, with differences under 50% off and 85% right in sign). RPBE met it. Trends between faces are barely tested. No measured case had a halogen, a precursor or a large ligand, or was on Mo or a silicide.", "In all 26 whole reactions that were checked against tabulated enthalpies (of metal halides, carbonyls and RuO₄), all four methods put the way from the gaseous precursor to the film too far uphill, by a mean 1.6 to 1.9 eV a molecule (47% to 57% of the mean size). Their spread doesn't show this error, and how it's shared among the steps is unknown.", "A random 162 steps were searched again on PET-MAD alone, about three times as hard and from another seed. In rev-vdW-DF2 its top was over 0.1 eV lower (about 14% of a typical barrier) in 24, and that much higher in 11. Only 10 of the lower ones were converged saddles that lead to the products, and those were at most 0.5 eV lower.", "As a test of the program alone, VASP made r²SCAN+rVV10 single points on the same structures for 1099 steps of smaller fragments without spin. Its barriers differed from our DFT code's by a mean 0.004 eV (0.6% of their mean size), and by at most 0.03."], "outcome": "On the lowest proposed path DFT found no saddle, and its products relaxed straight back to the reactants. The path may rise further, so the barrier is a lower bound for it. The top is no stationary point: DFT relaxed it with its reacting coordinates held where PET-MAD's path was highest, and with springs on any other bond within the adsorbate that was about to part.", "top_above_the_reactants_eV": {"rev-vdW-DF2": 0.0, "r²SCAN+rVV10": 0.0, "optB88-vdW": 0.0, "RPBE": -0.02, "range": "0.02 eV, of values near zero (0.00 eV without RPBE)"}, "rates": {"about": "By transition-state theory, at kT/h over the highest in free energy of the top and the two sides, with no tunnelling, diffusion or count of equivalent paths. Where two fragments meet, a constant is per site, and is to be multiplied by both coverages. The adsorbate's atoms vibrate harmonically on a rigid slab, with imaginary modes and those under 50 cm⁻¹ raised to that, which understates the entropy of what is loosely bound.", "°C": [200, 300, 400], "forward": {"rev-vdW-DF2_zero_point_change_to_the_top_eV": 0.0, "rev-vdW-DF2_prefactor_over_the_top_at_300_°C_per_s": "2.0e+12", "log10_rate_constant_per_s": {"rev-vdW-DF2": [12.3, 12.3, 12.3], "r²SCAN+rVV10": [12.3, 12.3, 12.3], "optB88-vdW": [12.3, 12.3, 12.3], "RPBE": [12.5, 12.5, 12.5], "range": [0.2, 0.2, 0.2], "range_without_RPBE": [0.0, 0.0, 0.0]}}}, "in_rev-vdW-DF2": {"apart": {"Ta(HCl)(NH2)Cl3*": "Ta to 1 N and 4 Ta; Cl to 1 Ta (×2); N to 1 Ta", "Ta(NH2)Cl3*": "Ta to 2 N and 4 Ta; Cl to 2 Ta; Cl to 1 Ta; N to 1 Ta"}, "along_the_path": {"before": {"eV_against_the_top_on_the_structures_mesh": 0.0, "parting_Ta1–Cl2_Å": 2.95, "bonded": "Ta to 1 N and 4 Ta; Cl to 1 Ta (×2); N to 1 Ta"}, "top": {"eV_against_the_top_on_the_structures_mesh": 0.0, "parting_Ta1–Cl2_Å": 3.01, "bonded": "Ta to 1 N and 4 Ta; Cl to 1 Ta (×2); N to 1 Ta"}}, "at_the_top": {"bonds_to_the_slab_Å": {"Ta1–N(s)": [2.17], "Ta1–Ta(s)": [2.88, 2.99, 3.25, 3.49], "Cl5–Ta(s)": [2.46], "Cl6–Ta(s)": [2.5], "N7–Ta(s)": [2.2]}, "own_bonds_Å": {"Ta1–Cl2": 3.01, "Cl2–H3": 1.33, "Ta1–Cl4": 2.44, "Ta1–Cl5": 2.59, "Ta1–Cl6": 2.51, "Ta1–N7": 2.16, "N7–H8": 1.03, "N7–H9": 1.02}, "bader_charge_e": -0.73, "bader_charges_e": {"Ta1": 1.62, "Cl2": -0.35, "H3": 0.34, "Cl4": -0.61, "Cl5": -0.62, "Cl6": -0.61, "N7": -1.26, "H8": 0.38, "H9": 0.38}, "work_function_eV": {"clean": 4.28, "with_it": 4.42}, "d_band_centre_of_the_bonded_atoms_when_clean_eV": 0.9, "largest_move_of_a_slab_atom_Å": 0.23, "wavenumbers_cm-1": "35 54 60 70 82 95 117 135 145 171 198 200 267 269 281 296 390 421 464 494 621 765 814 1501 2350 3332 3419", "structure_Å": "Ta1 0.00 0.00 1.43; Cl2 -0.51 0.11 4.39; H3 0.76 0.39 4.14; Cl4 2.11 0.48 2.54; Cl5 -0.56 2.47 1.94; Cl6 -0.58 -2.39 1.97; N7 -2.16 0.04 1.47; H8 -2.62 -0.83 1.75; H9 -2.59 0.81 2.00; Ta(s) 0.91 0.40 -1.28; Ta(s) -2.45 0.31 -0.69; Ta(s) -0.36 -2.24 -0.52; Ta(s) -0.30 2.92 -0.47; N(s) 1.29 -1.13 0.11"}}, "notes": ["HCl* has no energy, as it relaxed to Cl* + H*."], "doubts": ["Some of these results are doubtful; see the notes after them."], "notes_on_the_results": {"doubts": ["No minimum was found for HCl on this face, so the barrier leaves out the products. With HCl as a gas they lie 0.17 eV above the reactants in rev-vdW-DF2, and 0.17 eV above this top, so freeing it takes at least that much more."]}, "run_times": ["a search for a fragment's poses with the learned potential PET-MAD (105 atoms): 1,146 s on 16 vCPUs (AMD EPYC).", "a search for a step's saddles with the learned potential PET-MAD (105 atoms): 729 s on 16 vCPUs (AMD EPYC).", "rev-vdW-DF2 search for a saddle and its ends in our DFT code, with the learned potential PET-MAD choosing the steps, 2 runs (105 atoms): 960 to 1,183 s each on 16 vCPUs (AMD EPYC, Intel Xeon).", "rev-vdW-DF2 relaxation of a slab in our DFT code (96 atoms): 72 s on 16 vCPUs (AMD EPYC).", "rev-vdW-DF2 single point on a slab in our DFT code, with a search for lower electronic states, 3 runs (96 to 105 atoms): 88 to 1,727 s each on 16 vCPUs (AMD EPYC, Intel Xeon).", "r²SCAN+rVV10 single point on a slab in our DFT code, with a search for lower electronic states, 2 runs (96 to 105 atoms): 280 to 566 s each on 16 vCPUs (AMD EPYC, Intel Xeon).", "optB88-vdW single point on a slab in our DFT code, with a search for lower electronic states, 2 runs (96 to 105 atoms): 127 to 173 s each on 16 vCPUs (Intel Xeon).", "RPBE single point on a slab in our DFT code, with a search for lower electronic states, 2 runs (96 to 105 atoms): 103 to 145 s each on 16 vCPUs (Intel Xeon).", "searches for saddles and their ends with a learned potential, and not DFT (105 atoms): 23 s on one shared H100.", "rev-vdW-DF2 force constants of an adsorbate by finite differences in our DFT code, 2 runs (105 atoms): 1,485 to 2,297 s each on 16 vCPUs (Intel Xeon)."]}